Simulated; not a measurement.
{"formula": "MgRuF6", "space_group": "R-3", "property": "a calculation that gave no result", "of": {"calculation": "magnetocrystalline anisotropy", "settings": {"functional": "r2SCAN", "self-consistent": false}}, "method": {"name": "magnetocrystalline anisotropy, for the crystal as relaxed in r²SCAN", "program": "dft"}, "notes": ["The remaining notes are on the crystal's structure and ground state.", "r²SCAN can choose the wrong magnetic order, or give one to a crystal that really has none."], "caution": "The crystal's structure or ground state is in some doubt; see the notes after the results.", "structure": {"cell": {"a": 5.036, "c": 13.68}, "sites": [["Mg", "3a", 0, 0, 0], ["Ru", "3b", 0, 0, 0.5], ["F", "18f", 0.0075, 0.378, 0.2493]], "relaxed_in": "r²SCAN", "starting_structure": "a calculated one, made by putting other elements into a structure from the Materials Project or the Crystallography Open Database and relaxing it with the learned potential PET-OMat"}, "ground_state": {"method": "r²SCAN", "program": "dft", "energy_above_hull_meV_per_atom": 0, "magnetic_order": "antiferromagnetic", "kind_of_order_is_decided_in_this_method": false}, "notes_on_the_results": {"notes": ["The anisotropy is not settled, since second variation couldn't be solved, and self-consistent runs alone aren't made for an order of so low a symmetry. The finest k-mesh has 80 points, with a smearing of 0.05 eV.", "The remaining notes are on the crystal's structure and ground state.", "The magnetic order is undecided, since the lowest states are too close to rank with confidence.", "A distortion to a lower symmetry strains the crystal by up to 1.0% and shifts atoms by up to 0.03 Å, which is averaged out in the structure that is given.", "Without a U, the gap in r²SCAN of a compound with moments on an open d shell can be several times too narrow.", "The ground state leaves out spin–orbit coupling, which is strong on Ru, and can change or remove the moments, and with them the order and any gap."]}, "run_times": {"this_calculation": ["r²SCAN single point with force-theorem magnetic anisotropy, stopped by an error (16 atoms, 80 k-points, spin-polarised): 31 s on 16 vCPUs (AMD EPYC).", "r²SCAN single point (16 atoms, 80 k-points, spin-polarised): 16 s on 16 vCPUs (AMD EPYC).", "pymatgen, Ewald sums of magnetic dipoles: 1 s on 4 vCPUs (Intel Xeon).", "Together these used 13 vCPU-minutes."]}}